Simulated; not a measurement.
{"formula": "TbAgSe2", "space_group": "I4_1md", "property": "Seebeck coefficient against doping and temperature", "of": {"carriers": "holes"}, "method": {"name": "Boltzmann equation at a constant relaxation time, on r²SCAN's bands with spin–orbit coupling", "program": "VASP 6.6.1 and BoltzTraP2 26.3.1", "known_error": "In our tests on 18 doped crystals with gaps under 1 eV in r²SCAN, it missed 76 measured coefficients by 24 μV/K in the median, and nine in ten by under 100."}, "notes": ["The bands are VASP's, with its own PAW files, since our DFT code can't give spin–orbit coupling with the PAW files that we made to hold 4f in the core. So their gap without the coupling can differ from the ground state's.", "BoltzTraP2 interpolated the bands from 142 k-points that symmetry leaves distinct, and misses further points near the edges by about 4 meV.", "Each mass is that of one parabolic band with as many holes and the same conductivity or Seebeck coefficient. Those are of the holes alone, and count the undoped crystal's own among them.", "While one sign of carrier conducts, the coefficient depends on how the relaxation time changes with energy, and not on its length. The second set of values has scattering in proportion to the density of states, which in doped crystals missed measurements by more, nearly always falling short, and sometimes had the wrong sign.", "The highest power factor is sought among the dopings of 10¹⁷ to 10²¹ per cm³ that give the coefficient the carriers' own sign, and leave the Fermi level within 0.5 eV of the gap.", "Doping only moves the Fermi level in the static crystal's bands, which is crude at 10²¹ per cm³. Phonon drag and polarons are left out, and whether the crystal can be so doped or so heated isn't calculated.", "The remaining notes are on the crystal's structure and ground state.", "Tb is calculated as trivalent, with its 4f electrons held in the core, so their moment and levels are left out. Its PAW file is pslibrary's, regenerated with an added f projector that was set by agreement with VASP.", "r²SCAN puts Cu's and Ag's filled d levels too high, so such a compound's gap is typically 0.6 to 1.1 eV too narrow, and can close."], "caution": "Some of these results are doubtful; see the notes after them.", "values": {"net_doping_per_cm3": [1e+18, 1e+19, 1e+20, 1e+21], "seebeck_coefficient_microvolt_per_K": {"300 K": [561, 364, 176, 34], "600 K": [636, 438, 242, 66], "900 K": [627, 476, 279, 92]}, "seebeck_coefficient_with_scattering_by_density_of_states_microvolt_per_K": {"300 K": [509, 315, 146, 30], "600 K": [610, 413, 223, 59], "900 K": [245, 453, 264, 82]}, "seebeck_coefficient_by_axis_microvolt_per_K": {"a": {"300 K": [563, 366, 178, 34], "600 K": [638, 440, 244, 66], "900 K": [647, 478, 280, 93]}, "c": {"300 K": [502, 303, 109, -4], "600 K": [559, 361, 163, 2], "900 K": [-31, 384, 197, 19]}}, "conductivity_over_relaxation_time_1e18_per_ohm_m_s": {"300 K": [0.057, 0.57, 5.6, 50], "600 K": [0.054, 0.54, 5.4, 50], "900 K": [0.055, 0.52, 5.2, 48]}, "conductivity_over_relaxation_time_by_axis_1e18_per_ohm_m_s": {"a": {"300 K": [0.081, 0.81, 8.1, 75], "600 K": [0.079, 0.79, 7.9, 74], "900 K": [0.08, 0.77, 7.7, 72]}, "c": {"300 K": [0.0072, 0.07, 0.53, 0.93], "600 K": [0.0039, 0.039, 0.33, 0.91], "900 K": [0.0048, 0.026, 0.23, 0.86]}}, "undoped_seebeck_coefficient_microvolt_per_K": {"600 K": -233, "900 K": -69}, "undoped_seebeck_coefficient_with_scattering_by_density_of_states_microvolt_per_K": {"600 K": -786, "900 K": -506}, "undoped_seebeck_coefficient_by_axis_microvolt_per_K": {"a": {"600 K": 59, "900 K": 122}, "c": {"600 K": -843, "900 K": -602}}, "undoped_conductivity_over_relaxation_time_1e18_per_ohm_m_s": {"600 K": 0.00049, "900 K": 0.019}, "undoped_conductivity_over_relaxation_time_by_axis_1e18_per_ohm_m_s": {"a": {"600 K": 0.00049, "900 K": 0.021}, "c": {"600 K": 0.00047, "900 K": 0.015}}, "undoped_carriers_of_each_sign_per_cm3": {"600 K": 3000000000000000.0, "900 K": 1.5e+17}, "fermi_level_below_the_valence_band_top_eV": {"300 K": [-0.1, -0.04, 0.03, 0.23], "600 K": [-0.26, -0.14, -0.01, 0.23], "900 K": [-0.43, -0.25, -0.06, 0.22]}, "conductivity_mass_in_electron_masses": {"300 K": [0.5, 0.5, 0.51, 0.56], "600 K": [0.52, 0.52, 0.53, 0.57], "900 K": [0.54, 0.54, 0.54, 0.58]}, "seebeck_mass_in_electron_masses": {"300 K": [1.7, 1.7, 1.7, 1.1], "600 K": [1.5, 1.5, 1.5, 1.1], "900 K": [1.4, 1.4, 1.3, 1.1]}, "highest_power_factor_over_relaxation_time_1e10_W_per_m_K2_s": {"300 K": 18, "600 K": 37, "900 K": 54}, "doping_at_that_power_factor_per_cm3": {"300 K": 1e+20, "600 K": 3e+20, "900 K": 4e+20}, "seebeck_coefficient_at_that_power_factor_microvolt_per_K": {"300 K": 153, "600 K": 166, "900 K": 170}, "gap_of_these_bands_eV": 0.97}, "structure": {"cell": {"a": 5.677, "c": 12.34}, "sites": [["Ag", "4a", 0, 0, 0], ["Tb", "4a", 0, 0, 0.4642], ["Se", "4a", 0, 0, 0.2293], ["Se", "4a", 0, 0, 0.6956]], "relaxed_in": "r²SCAN", "starting_structure": "a calculated one from the Materials Project"}, "ground_state": {"method": "r²SCAN", "program": "our DFT code", "energy_above_hull_meV_per_atom": 39, "magnetic_order_without_4f_moments": "none"}, "repeats": [{"of": "Boltzmann transport at a constant relaxation time", "report": ["It gave no result. No second program here can calculate this crystal's bands in r²SCAN with spin–orbit coupling."]}], "notes_on_the_results": {"notes": ["The undoped crystal's own electrons and holes change the coefficient by 10 μV/K or more up to 10¹⁸ per cm³ at 900 K, and the second set's often at heavier doping and lower temperature too. Those values hang on the gap, and on giving electrons and holes the same relaxation time. r²SCAN usually makes a gap too narrow. In our DFT code and without spin–orbit coupling, HSE06 gives these bands a gap of 1.43 eV.", "The bands have a gap of 0.97 eV, against a gap of 0.98 eV without spin–orbit coupling. The 4f electrons of Tb are held in the core. That leaves out their moments, which would scatter the carriers, and their levels, which may lie in the gap and trap them.", "Within 0.3 eV of their top, the valence bands have maxima at the zone-boundary point k = (0.5, 0.5, 0) (2 valleys, shared by 2 bands). Here k is in the reciprocal axes of the conventional cell. Valleys with a barrier of under 15 meV between them count as one.", "The undoped values hang on the gap, and the coefficient above all on the assumption that electrons and holes have the same relaxation time. At 600 K they hold only for a perfect crystal, since a real one's defects can outnumber so few carriers. At 600 K the coefficient can be tens of μV/K off, since the sums count no state over 18 kT from the Fermi level. At 300 K the gap is too wide for the sums to give them.", "The values without an axis are for grains of all orientations side by side. It can conduct under 5% as well along c as it does at best, so the coefficient there is of little use, and a few carriers of the other sign can set it.", "The remaining notes are on the crystal's structure and ground state.", "The crystal's relaxation moved far from the starting structure.", "The crystal lies 39 meV per atom above another structure of this formula, one built by analogy with a form of TbAgTe₂, in space group P-42_1m."]}, "run_times": {"this_property": ["VASP, r²SCAN single point, 2 runs (8 atoms): 63 s (32 k-points, light settings) and 2.4 min (147 k-points) on 4 vCPUs (AMD EPYC).", "VASP, r²SCAN single point with band energies (8 atoms, 75 k-points, bands at 42 k-points): 4.0 min on 4 vCPUs (AMD EPYC).", "VASP, r²SCAN+SOC single point with band energies, 4 runs (8 atoms, 75 k-points): from 7.4 min (bands at 3 k-points) to 21 min (bands at 82 k-points) on 16 vCPUs, summing to 56 min.", "BoltzTraP2, band interpolation and Boltzmann transport (8 atoms, 16 bands, 142 irreducible k-points): 8 s on 4 vCPUs (AMD EPYC).", "BoltzTraP2, band interpolation and search for valleys (8 atoms, 16 bands, 142 irreducible k-points): 7 s on 4 vCPUs (AMD EPYC).", "Together these used 16 vCPU-hours."]}}